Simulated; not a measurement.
{"material": "amorphous Hf₆₀Zr₃₃Sr₇ oxide", "nominal_atomic_percent": {"Hf": 20.48, "O": 65.87, "Sr": 2.39, "Zr": 11.26}, "how_its_cells_were_made": "The learned potential PET-MAD-S 1.6 cooled 6 melts of about 98 atoms (starting temperature 4400 to 4500 K) at 97 to 300 K/ps, with its pressure corrected to DFT's, to 45% of their starting temperature, and then to 300 K in a few ps. VASP, in r²SCAN+rVV10 without spin, then relaxed each glass's atoms and volume at 0 K. Springs kept the hot anions from pairing. So fast a quench leaves more disorder than a real glass has, and the composition may really crystallise or unmix.", "cell": "Number 5 of 6. One cell's values scatter about the glass's.", "atoms_in_the_cell": {"Hf": 20, "O": 65, "Sr": 3, "Zr": 11}, "structure": {"method": "A learned potential's quench, last relaxed in r²SCAN+rVV10 by our DFT code.", "cubic_cell_side_angstrom": 10.85, "positions_angstrom": {"Hf": [[9.2, 7.03, 8.1], [5.71, 0.27, 0.43], [6.51, 4.39, 7.71], [9.43, 6.67, 3.07], [0.2, 7.15, 0.18], [2.17, 10.54, 10.74], [0.71, 9.84, 2.77], [10.09, 2.03, 3.15], [3.14, 5.7, 9.33], [8.76, 4.11, 0.09], [6.94, 2.65, 4.4], [6.44, 5.73, 2.44], [8.3, 9.38, 2.1], [1.36, 7.18, 6.37], [3.89, 8.09, 1.35], [0.33, 4.32, 8.8], [9.19, 1.98, 7.51], [7.35, 9.8, 8.8], [9.75, 4.64, 5.64], [6.0, 10.1, 4.14]], "O": [[10.82, 5.95, 7.27], [8.66, 2.82, 5.57], [6.01, 0.43, 9.27], [10.34, 0.36, 6.79], [7.8, 7.57, 9.41], [9.02, 9.1, 7.8], [9.7, 10.84, 1.82], [7.39, 2.49, 7.95], [5.26, 6.41, 3.92], [8.21, 5.42, 4.37], [7.55, 7.57, 3.15], [7.75, 10.2, 0.07], [3.06, 8.53, 6.17], [5.02, 1.98, 1.04], [7.3, 10.78, 6.91], [10.62, 3.4, 7.04], [2.97, 6.8, 2.57], [1.23, 2.75, 9.55], [1.74, 0.42, 1.71], [5.69, 5.7, 6.38], [9.43, 7.9, 1.19], [9.97, 8.68, 3.56], [1.57, 8.61, 0.87], [5.94, 3.15, 6.14], [2.52, 3.85, 3.21], [8.2, 1.9, 3.08], [4.41, 10.49, 7.15], [9.6, 2.97, 9.4], [7.58, 2.38, 0.22], [5.12, 5.59, 8.8], [0.2, 0.05, 10.29], [7.99, 10.05, 4.19], [8.33, 5.34, 1.67], [9.0, 0.43, 8.96], [6.48, 10.4, 2.19], [5.68, 1.07, 4.8], [0.2, 0.47, 4.09], [10.71, 8.04, 9.24], [3.41, 1.98, 6.75], [8.27, 5.33, 7.18], [3.58, 3.93, 10.32], [1.96, 8.97, 3.95], [1.38, 5.63, 10.29], [5.66, 8.56, 8.82], [3.22, 1.17, 10.07], [8.59, 7.68, 6.02], [10.81, 6.26, 4.66], [7.19, 4.7, 9.79], [9.77, 5.61, 9.86], [0.32, 8.87, 6.43], [5.11, 2.92, 8.63], [5.52, 5.17, 0.78], [5.86, 7.59, 1.17], [3.89, 7.33, 10.31], [6.02, 3.95, 3.3], [2.55, 6.12, 5.1], [5.66, 8.52, 5.35], [4.44, 9.16, 3.09], [2.04, 9.88, 8.69], [10.68, 3.78, 3.97], [4.12, 9.88, 0.38], [2.48, 7.14, 8.04], [10.16, 2.67, 1.19], [0.19, 5.99, 1.93], [2.31, 4.46, 7.91]], "Sr": [[2.09, 0.03, 5.81], [2.23, 2.77, 1.07], [3.94, 4.06, 5.23]], "Zr": [[9.31, 9.6, 5.69], [3.78, 8.89, 8.08], [3.78, 7.78, 4.42], [10.76, 9.98, 8.48], [3.02, 2.59, 8.62], [6.86, 6.83, 5.33], [5.57, 3.42, 10.63], [5.66, 1.28, 7.21], [6.06, 6.81, 10.12], [1.55, 5.46, 3.37], [9.25, 1.06, 0.04]]}}, "density": {"method": "The volume that VASP's r²SCAN+rVV10 gave after the learned potential's quench.", "known_error": "It was 4% from the measured density (root mean square) in 45 oxide glasses and dense films.", "g_per_cm3": 7.64}, "thermal_conductivity": {"method": "Calculated by the harmonic theory of Allen and Feldman, in r²SCAN+rVV10 without spin, by our plane-wave PAW DFT code. That relaxed the cell's atoms again at its volume, to 0.003 eV/Å, and found its force constants by perturbation theory, at 500 eV and Γ. They were interpolated to 4×4×4 wavevectors, with the long-ranged forces of the Born charges. A mode's diffusivity sums its couplings to the others by the heat flux, and we gave that sum's delta function a Gaussian's standard deviation of 1.1 meV, which is four spacings of the lower half of the modes. The modes have Bose–Einstein statistics, and the structure is frozen at every temperature. Anharmonicity, the long free paths of sound waves, any electrons' heat and a film's interfaces are left out.", "known_error": "It usually reads low, and it failed its check on films. For about 55 bulk oxide glasses at room temperature, it gave a median 0.8 of the measured value, and 0.65 to 1.1 for eight in ten. About a quarter of those were measured as diffusivities, which we multiplied by our own heat capacities. For 19 oxide and nitride films the median was 0.8 too, but that range was 0.5 to 1.6, and it predicted the changes between one laboratory's films no better than assuming none. In–Zn and In–Ga–Zn oxides read 0.45 to 0.75, and no oxide of Hf or Zr could be checked. Other temperatures are nearly unchecked, and the cold values can be much lower still, as Si₃N₄'s was at 100 K.", "at_300_k_w_per_m_k": 0.813, "along_x_y_and_z_at_300_k_w_per_m_k": [0.821, 0.842, 0.775], "by_temperature_w_per_m_k": {"100 K": 0.406, "150 K": 0.558, "200 K": 0.672, "250 K": 0.754, "300 K": 0.813, "400 K": 0.885, "500 K": 0.925, "600 K": 0.949}}, "dielectric_response": {"method": "Perturbation theory in r²SCAN+rVV10 by our DFT code, on a shifted 2×2×2 mesh, with the ions' part from the harmonic modes at Γ. One soft mode can dominate that part in a cell.", "known_error": "These weren't themselves checked against measurements. In 356 oxide cells both constants were a median 2% above those of a method in VASP, whose static constant erred by about 25% against measured oxides. That one was 1.6 to 1.8 times too high for five of nine films with much La or Zr, and only 0.4 to 0.6 of the four highest measured constants, those of Nb₂O₅, SrTa₂O₆, LaLuO₃ and a bismuth borate.", "electronic_dielectric_constant": 4.31, "static_dielectric_constant": 43.6, "mean_born_charges_e": {"Hf": 4.94, "O": -2.48, "Sr": 2.65, "Zr": 4.95}}, "notes_on_the_results": {"remarks": ["1 of the 6 melts showed Bragg peaks at first, and ended amorphous only when cooled again, faster."]}, "run_times": ["r²SCAN+rVV10 relaxation, perturbation theory with a field and Allen–Feldman sums in our DFT code (99 atoms): 753 s on 16 vCPUs (AMD EPYC)."]}